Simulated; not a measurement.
{"formula": "Cr3RuIr4", "space_group": "Pmma", "property": "magnetic ground state among collinear orders", "method": {"name": "r²SCAN", "program": "dft", "known_error": "On metals of V to Ni other than oxides and halides in our tests, it told rightly whether a magnet has a net moment or is an antiferromagnet in 82 of 96, made strong magnets' net moments 14% too large on average, and gave moments to 13 of 22 that have no magnetic order. Its competing phases and elements may have used any of our builds. Put on one zero, their energies agreed within 0.13 meV per atom in nine of ten, but about one magnetic run in fifty ended in another state."}, "notes": ["The moments are spins alone, and a site's is that within a sphere whose radius is about 0.4 of its atom's shortest bond.", "A label such as Cr1 counts that element's sites, in the structure's order.", "The values with spin–orbit coupling rest on a further run, with no atom moved and the spins started along c. All the others leave it out.", "Plain r²SCAN's moments in the antiferromagnetic metals that we tested were about right where the measured ones are large, but 1 to 2 μB too high where those are about 2 μB or less. Plain r²SCAN also gives moments, small or large, to many metals that have no magnetic order.", "The magnetic orders were compared without spin–orbit coupling, which is strong on Ru, and can change which is lowest.", "r²SCAN's large moments on Cr made several metals' volumes over 5% too large in our tests."], "caution": "Some of these results are doubtful; see the notes after them.", "values": {"magnetic_order": "antiferromagnetic", "kind_of_order_is_decided_in_this_method": true, "net_moment_μB_per_formula_unit": 0.0, "site_moments_μB": {"Cr1": [2.36, -2.36], "Cr2": [2.7, -2.7], "Cr3": [2.61, -2.61], "Ru": [0.88, -0.88], "Ir2": [0.12, -0.12]}, "with_spin_orbit": {"sizes_of_spin_moments_μB": {"Cr": {"from": 2.34, "to": 2.69}, "Ru": 0.87}}, "without_it_on_the_same_k_points": {"sizes_of_spin_moments_μB": {"Cr": {"from": 2.35, "to": 2.7}, "Ru": 0.88}}, "list_of_orders": [{"order": "the ground state's order (spins opposed in all of the Cr2–Cr3 pairs at 2.72 Å, all of the Cr1–Cr2 pairs at 2.72 Å, none at 3.68 Å and none of the Cr1–Cr1 pairs at 4.36 Å)", "energy_meV_per_magnetic_atom": -282}, {"order": "spins opposed in all of the Cr2–Cr3 pairs at 2.72 Å, none of the Cr1–Cr2 pairs at 2.72 Å, all at 3.68 Å and none of the Cr1–Cr1 pairs at 4.36 Å", "energy_meV_per_magnetic_atom": -149}, {"order": "spins opposed in half of the Cr2–Cr3 pairs at 2.72 Å, all of the Cr1–Cr2 pairs at 2.72 Å, none at 3.68 Å and none of the Cr1–Cr1 pairs at 4.36 Å", "energy_meV_per_magnetic_atom": -131}, {"order": "parallel spins on Cr1, Cr2 and Cr3 with Ru opposed", "energy_meV_per_magnetic_atom": 0}]}, "structure": {"cell": {"a": 8.69, "b": 5.407, "c": 4.644}, "sites": [["Cr", "2a", 0, 0, 0], ["Cr", "2e", 0.25, 0, 0.3403], ["Cr", "2f", 0.25, 0.5, 0.3324], ["Ru", "2b", 0, 0.5, 0], ["Ir", "4h", 0, 0.2503, 0.5], ["Ir", "4k", 0.25, 0.2484, 0.8394]], "relaxed_in": "r²SCAN", "starting_structure": "a calculated one from the Alexandria database"}, "ground_state": {"method": "r²SCAN", "program": "dft", "energy_above_hull_meV_per_atom": 0}, "notes_on_the_results": {"notes": ["By their coarse meshes of k-points, the list's energies can be several meV off.", "Spins are opposed in all of the Cr1–Cr2 pairs at 2.69 Å and in all of the Cr2–Cr3 pairs at 2.70 Å.", "This is the lowest state found from 41 collinear starts. The list's distances and energies, per Cr, are from rougher runs with fewer k-points, on the structure relaxed from parallel spins. With the two compared states relaxed and with the full k-points, this state lies 296 meV per Cr below the state whose large Cr spins are parallel. The list leaves out further states, from −125 up."]}}